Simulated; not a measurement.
{"formula": "RbNa2HgF8", "space_group": "P-1", "property": "band gap", "method": {"name": "HSE06, without phonons or spin–orbit coupling, but for the values that name the coupling", "program": "dft", "known_error": "We have no test on such magnets, and in our tests on 44 magnetic insulators of 3d metals HSE06 missed the measured gap by 0.7 eV on average."}, "notes": ["Whether the gap is direct is judged in the zone of the magnetic cell, which is twice as large as the crystal's primitive cell and folds its bands.", "That is with the moments along c, and is only an estimate, since a magnet's band edges may be other states in the two methods.", "The remaining notes are on the crystal's structure and ground state.", "r²SCAN can choose the wrong magnetic order, or give one to a crystal that really has none."], "structure": {"cell": {"a": 5.101, "b": 4.933, "c": 7.879, "alpha": 90.24, "beta": 90.19, "gamma": 91.41}, "sites": [["Rb", "1a", 0, 0, 0], ["Na", "2i", 0.4989, 0.4996, 0.7236], ["Hg", "1b", 0, 0, 0.5], ["F", "2i", 0.2271, 0.8506, 0.3042], ["F", "2i", 0.2496, 0.3397, 0.4988], ["F", "2i", 0.2315, 0.856, 0.6956], ["F", "2i", 0.3095, 0.4825, 0.9998]], "relaxed_in": "r²SCAN", "starting_structure": "a calculated one from the Alexandria database"}, "values": {"band_gap_eV": 2.69, "gap_type": "direct", "least_direct_gap_eV": 2.69, "band_gap_with_spin_orbit_eV": 2.63, "sizes_of_the_largest_moments_within_atomic_spheres_μB": {"Hg": 0.61, "F": 0.48}}, "ground_state": {"method": "r²SCAN", "program": "dft", "energy_above_hull_meV_per_atom": 35, "band_gap_eV": 1.34, "band_gap_with_spin_orbit_eV": 1.28, "magnetic_order": "antiferromagnetic"}, "notes_on_the_results": {"notes": ["The gap with spin–orbit coupling is HSE06's, less the 0.06 eV that the coupling takes from the gap in r²SCAN on this structure.", "The remaining notes are on the crystal's structure and ground state.", "The crystal's structure is within 0.1 Å of space group P2/m."]}, "run_times": {"this_property": ["HSE06 single point with band energies (24 atoms, 24 k-points, bands at 8 k-points, spin-polarised): 38 s on 16 vCPUs (AMD EPYC)."]}}